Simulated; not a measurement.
{"formula": "KNaFeSi4O10", "space_group": "P-1", "property": "Bader charges", "method": {"name": "r²SCAN+U (U = 2.5 eV on Fe), with Bader's analysis of the density", "program": "our DFT code", "known_error": "In our tests on over 100 crystals, our DFT code's and VASP's mean charges of an element differed by 0.01 e in the median, and by about 0.3 e at most, in perchlorates, where our DFT code's match a calculation with all the electrons."}, "notes": ["Sites are numbered by element in the order of the structure's list, and are given only where an element's atoms differ by 0.05 e or more.", "A Bader charge is not an oxidation state: in a salt it's usually smaller, and in an alloy it also counts how the atoms share the space.", "Our own script averages the atoms' charges, and gives any maximum of the density on a bond between two like atoms of a non-metal or metalloid to those atoms.", "The remaining notes are on the crystal's structure and ground state.", "In our tests on oxides, the gap in r²SCAN with a U missed measured ones by 0.5 eV on average, and was about as often too wide as too narrow.", "r²SCAN+U can choose the wrong magnetic order, or give one to a crystal that really has none."], "caution": "The crystal's structure or ground state is in some doubt; see the notes after the results.", "values": {"mean_charges_e": {"K": 0.89, "Na": 0.9, "Fe": 1.49, "Si": 3.33, "O": -1.66}, "charges_of_unlike_sites_e": {"O1": -1.6, "O2": -1.7, "O3": -1.69, "O4": -1.6, "O5": -1.7, "O6": -1.7, "O7": -1.7, "O8": -1.61, "O9": -1.61, "O10": -1.7}, "mean_basin_volumes_Å3": {"K": 20.1, "Na": 9.3, "Fe": 11.9, "Si": 2.8, "O": 17.6}}, "structure": {"cell": {"a": 6.99, "b": 8.118, "c": 9.952, "alpha": 104.68, "beta": 101.24, "gamma": 114.37}, "sites": [["K", "2i", 0.1742, 0.3067, 0.0096], ["Na", "2i", 0.2485, 0.7823, 0.4093], ["Fe", "2i", 0.2503, 0.1992, 0.5918], ["Si", "2i", 0.1024, 0.8674, 0.7283], ["Si", "2i", 0.2537, 0.5847, 0.7849], ["Si", "2i", 0.3275, 0.1278, 0.2709], ["Si", "2i", 0.424, 0.8051, 0.1316], ["O", "2i", 0.0853, 0.908, 0.5797], ["O", "2i", 0.0865, 0.6561, 0.7115], ["O", "2i", 0.0946, 0.1296, 0.2079], ["O", "2i", 0.147, 0.355, 0.7173], ["O", "2i", 0.2789, 0.9175, 0.1592], ["O", "2i", 0.2925, 0.648, 0.9618], ["O", "2i", 0.3323, 0.0372, 0.8639], ["O", "2i", 0.3941, 0.1458, 0.4377], ["O", "2i", 0.4371, 0.6981, 0.2427], ["O", "2i", 0.4934, 0.6991, 0.7651]], "relaxed_in": "r²SCAN+U (U = 2.5 eV on Fe)", "starting_structure": "a measured one from the Crystallography Open Database"}, "ground_state": {"method": "r²SCAN+U", "program": "our DFT code", "energy_above_hull_meV_per_atom": 0, "magnetic_order": "ferromagnetic", "kind_of_order_is_decided_in_this_method": false}, "notes_on_the_results": {"notes": ["The basins leave out 2% of the cell, where the density is under 0.001 electrons per bohr³.", "The remaining notes are on the crystal's structure and ground state.", "The lowest calculated mixture of competing phases rests on the fitted energy of Fe, with which that metal's compounds are usually off by 0.1 eV for each of its atoms, and seldom by over 0.3. Alloys and other metal-rich compounds of Fe are left out in r²SCAN+U, and one of them might lower the mixture.", "The magnetic order is undecided, since the lowest states are too close to rank with confidence."]}, "run_times": {"this_property": ["Our DFT code, r²SCAN+U single point with Bader charges (34 atoms, 96 k-points, spin-polarised): 2.1 min on 16 vCPUs (AMD EPYC)."]}}